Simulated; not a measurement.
{"formula": "Cd2Re2O7", "space_group": "Fd-3m", "property": "optical response and colour of a metal", "method": {"name": "r²SCAN", "program": "dft", "known_error": "In our tests on 21 metals, its reflectance near 633 nm missed the measured one by 4 percentage points in the median, but by 19 to 28 in copper, TiN and AuAl₂, and in an earlier test by 38 in VN."}, "notes": ["The spectrum is that of independent particles, without local fields or spin–orbit coupling. The free electrons' damping isn't calculated, but taken as 0.1 eV. The transitions between bands are smeared by 0.1 eV, and their lifetimes, which would smooth peaks and dips, are left out.", "A reflectance is a flat surface's at normal incidence, and the colour is that of its mirror reflection in daylight. They and ε are means over polarisations. The film is free-standing and has that mean ε, and the sunlight is AM1.5G. The sphere is far smaller than the wavelength, and a value for a range is a mean over photon energy. The dip is the lowest clear local minimum from 390 to 750 nm, and its place is only rough.", "These are the figures of the magnetic order that is given, and can change much with that order. The plasma energy and colour can be far off if the moments are false. Its magnetic order, with its orbitals, has less symmetry than the structure, and so adds to any difference between polarisations. Domains, or warmth, would average that part out.", "The lowest plasmon is taken as the first energy at which ε₁ rises through zero with an ε₂ under 2, or under 5 if that zero is sharp.", "The remaining notes are on the crystal's structure and ground state.", "Without a U, r²SCAN can turn an insulating oxide or halide with moments into a metal.", "The magnetic orders were compared without spin–orbit coupling, which is strong on Re, and can change which is lowest.", "r²SCAN can give a metal moments that are too large, or that the real one lacks, and can choose the wrong order."], "caution": "The crystal's structure or ground state is in some doubt; see the notes after the results.", "structure": {"origin_choice": 2, "cell": {"a": 10.232}, "sites": [["Cd", "16c", 0, 0, 0], ["Re", "16d", 0.5, 0.5, 0.5], ["O", "8a", 0.125, 0.125, 0.125], ["O", "48f", 0.4319, 0.125, 0.125]], "relaxed_in": "r²SCAN", "starting_structure": "a measured one from the Crystallography Open Database"}, "values": {"unscreened_plasma_energy_of_free_electrons_eV": 0.91, "polarisation_of_plasmon_and_onset": "in the direction in which the crystal conducts best", "lowest_plasmon_eV": null, "interband_onset_eV": null, "reflectance_percent": {"450 nm": 16, "550 nm": 10, "633 nm": 20, "650 nm": 24}, "permittivity_at_633_nm": {"ε1": 0.39, "ε2": 2.7}, "dip_in_reflectance": {"wavelength_nm": 560, "reflectance_percent": 10}, "interband_ε2": {"0.5 eV": 22, "0.75 eV": 27, "1 eV": 19, "1.25 eV": 12, "1.5 eV": 8.7, "2 eV": 2.4, "3 eV": 1.9, "5 eV": 4.9}, "colour_CIELAB": {"L*": 42, "a*": 15, "b*": -9, "C*": 18}, "sunlight_absorbed_by_an_opaque_piece_percent": 67, "daylight_through_a_10_nm_film_percent": 84, "width_of_hyperbolic_range_eV": null, "absorption_of_a_small_sphere_in_water_um2_per_um3": {"400 to 700 nm": 11, "700 to 1350 nm": 15}, "mean_interband_ε2_from_800_to_2500_nm": 18}, "ground_state": {"method": "r²SCAN", "program": "dft", "energy_above_hull_meV_per_atom": 0, "magnetic_order": "antiferromagnetic"}, "notes_on_the_results": {"notes": ["The free electrons' plasma energy is 0.91 eV (1.1 at 42° from b, 1.1 at 36° from c and 0.2 at 55° from c). The plasmon is given for light polarised in the direction in which the crystal conducts best. That polarisation's ε₁ first rises through zero at 0.13 eV, but with an ε₂ of 51 that is too damped to count as a plasmon. That polarisation has no plasmon up to 24 eV.", "Up to 8 eV, the mean ε₂ of the transitions between bands has local peaks of 27 at 0.7 eV and 7.0 at 4.0 eV. For light polarised in the direction in which the crystal conducts best, the ε₂ of the transitions between bands is already over 1 at 0.3 eV, the lowest energy that is looked at, so no onset is given. But it falls under 1 higher up. Counting only energies below 5 eV, it stays there longest from 2.16 eV, and that stretch ends at 2.51 eV.", "At 633 nm, by axis, ε is −1.1 + 3.5i at 55° from b, 1.2 + 2.3i at 35° from c and 1.2 + 2.3i at 45° from a. Depending on the polarisation, the reflectance runs from 13 to 35%, a contrast of 22 points.", "Between 0.5 and 5 eV, a small sphere of it in water absorbs with its most prominent peak at 1.88 eV, where its cross-section for each volume is 28 μm² per μm³ and ε is −2.4 + 4.4i for the polarisation that absorbs most. By 5 eV that cross-section has risen further, to 51. The sphere's plasmon needs ε₁ near −3.5 and a small ε₂.", "From 0.87 eV to 1.40 eV, ε₁ is negative for one polarisation and positive for another, and that is the widest of several such stretches. But to count as hyperbolic it has to be larger in size than ε₂ in both, and no such range is 0.05 eV wide. Within that stretch it comes nearest at 1.00 eV, where ε is −3.9 + 17i at 45° from b and 5.6 + 25i at 55° from c.", "The order of its spins splits polarisations that the structure makes alike, so its contrast between polarisations and any hyperbolic range may owe something to that order, and aren't given as values.", "The remaining notes are on the crystal's structure and ground state.", "The Re ions lie on a symmetry axis and, by a rough count from the net moment, may have their d level partly filled, and no run started from a Jahn–Teller distortion that alternates from ion to ion. So r²SCAN could have missed a gap that needs such a distortion, or an order of the orbitals or charges.", "In its magnetic order, a distortion shifts atoms by up to 0.05 Å, which is averaged out in the structure that is given."]}, "run_times": {"this_property": ["r²SCAN single point with independent-particle optics (44 atoms, 256 k-points, 435 bands, k·p interpolation between the k-points, spin-polarised): 5.5 min on 16 vCPUs (AMD EPYC)."]}}